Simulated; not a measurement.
{"title": "On bare hexagonal La₂O₃(0001), one La atom takes 3 acac", "sort": "removal by an acid", "process": "A model of a step in thermal atomic layer etching. Materials and reagents are varied systematically, so this pair needn't be a known or workable etch.", "surface": "bare hexagonal La₂O₃(0001). The reacting atom is one of the top La atoms, chosen for its low coordination. It starts with 6 O as neighbours.", "notation": "Each energy is that of its equation's right side less the left, so it's negative where energy is released. What isn't in square brackets is a gas. acac is acetylacetonate.", "series": [{"series": "On oxides, a metal atom takes 3 acac", "what_changes": "the surface", "here": "bare hexagonal La₂O₃(0001)"}, {"series": "On bare hexagonal La₂O₃(0001), one La atom takes 3 of an anionic ligand", "what_changes": "the ligand", "here": "acac"}, {"series": "On bare hexagonal La₂O₃(0001), one La atom takes one acac after another", "what_changes": "their number", "here": 3}, {"series": "On oxides, a metal atom takes as many acac as its valence", "what_changes": "the surface", "here": "bare hexagonal La₂O₃(0001)"}], "method": {"slab": "The slab was cut from the bulk crystal, with 2 layers of five planes, of which the lowest is held. Its back is bare and relaxed. For this record DFT relaxed all but the 45 held atoms of the slab's 90 (La₃₆O₅₄), in a periodic cell of 11.79 by 11.79 Å at 120° (1.20 nm²) that is 30 Å high.", "dft": "Plane-wave PAW DFT in our DFT code, with a cutoff of 570 eV (around which the plane waves fade out), a 2×2 mesh of k-points shifted from Γ by 0.5 and 0.5 of a step, Gaussian smearing of 0.02 eV and a dipole correction. Each gas is one molecule in a box, at the same cutoff. Structures were converged on r²SCAN+rVV10's own forces, to 0.03 eV/Å unless a doubt says otherwise, by our optimiser, in which a learned potential only chooses the next point. Each energy is then a single point with a search for lower electronic states, magnetic ones included. The values in HSE06-D3(BJ), rev-vdW-DF2, RPBE and ωB97M-V are such single points on r²SCAN+rVV10's structures, and not those methods' own minima or saddles. RPBE has no dispersion term, so can put a state that dispersion binds, as it does a large adsorbed molecule, far too high.", "search": "Each changed surface was searched with the potential PET-MAD-S 1.6, learned from r²SCAN without spin, with D3(BJ) added, in 432 to 816 relaxations from random starts, short hot dynamics, ligands placed anew, hops of anions and hops of protons. Only forms in which every ligand is whole and bonded to the reacting atom, and no other metal atom has moved by over 1.6 Å, were counted. Those counts include a deeper search, from new starts and with more moves of anions, for the surface with 2 acac on its La atom and 2 H on its O atoms, the surface with 3 acac on its La atom and 3 H on its O atoms and the surface without its La atom and with 3 H in its place. The vacancy was also searched without the limit on moves, which gained 0.1 eV at most. More starts were then made from these states' forms and their relatives' (with other ligands, or more or fewer, on this slab or a like one), and most were first relaxed and ranked with a second learned potential. Such a start led DFT to the given form of [the surface with 2 acac on its La atom and 2 H on its O atoms] and [the surface with 3 acac on its La atom and 3 H on its O atoms]. This record's counts and times leave out that ranking, and the starts that weren't kept. Molecules' shapes and spins were searched with the learned potential OrbMol-v2. DFT relaxed the lowest one or few of each, and its own lowest is given. A lower form may exist.", "crystal": "The bulk crystal is La₂O₃ in the space group P-3m1, relaxed in r²SCAN+rVV10, with a 6×6×3 mesh of k-points."}, "known_errors": ["This sort missed our check against whether acetylacetone etches oxide powders continuously, a little or not at all, which tests only an order. Over 9 cases, the energy of an atom's whole removal from one flat face in r²SCAN+rVV10 put 7 of 20 like pairs (35%) in the measured order, where the mark was 75% and chance gives 50%. So these energies alone don't tell which oxides an acid etches. No other acid was tested. Split afterwards, 4 of 6 pairs of one valence were right, but only 3 of the other 14. The likely reason is that these energies lack the entropy of the gas that is used up, and so favour a metal that takes more ligands.", "A search with twice the effort and another seed led DFT to a form of one of the changed surfaces over 0.1 eV lower in 11 of 46 repeated cases (by up to 1.33 eV). Those repeats were made without any deeper search. On halides, slabs with 1.5 to 2.1 times the atoms changed 12 cases' energies by 0.076 eV on average (2.1% of their mean size), and by at most 0.22. VASP, on the same structures and where it found the same total moments, changed 26 cases' energies by 0.035 eV on average (1.3% of their mean size), and by at most 0.18. A finer k-mesh changed 24 cases' energies by 0.007 eV on average (0.2% of their mean size), and by at most 0.08.", "With two or more ligands on the atom, one search alone can miss a far lower form. ", "Molecules and crystals passed our check of the changes between like cases, against measured or tabulated enthalpies, which include the vibrations that these energies lack. r²SCAN+rVV10's mean errors, with their shares of the enthalpies' mean size, were 0.17 eV (5%) for 19 sublimations of halides, 0.10 eV (9%) for 13 gaseous dimers and adducts, 0.31 eV (33%) for 9 gas reactions that each exchange two to four F for Cl (half of it from InF₃ alone) and 0.33 eV (35%) for 4 reactions that form gaseous acetylacetonates. In the first two groups its values mostly lie above the enthalpies. On r²SCAN+rVV10's structures the four shares were 4, 8, 50 and 52% in HSE06-D3(BJ); 11, 10, 39 and 46% in rev-vdW-DF2; 43, 42, 41 and 53% in RPBE; 4, 5, 35 and 24% in ωB97M-V.", "Energies are electronic ones, extrapolated to no smearing, with no zero-point, thermal or entropy terms and no spin–orbit coupling. They hold for this slab and coverage, and the slab's size wasn't varied for this case.", "These are differences between minima. No barrier was calculated, nor any decomposition of the ligands, and each gas is the one written molecule, though some would condense or form larger ones."], "doubts": ["Some of these results are doubtful; see the notes after them."], "values": [{"quantity": "energy to take up the last ligand from its acid", "definition": "[the surface with 2 acac on its La atom and 2 H on its O atoms] + Hacac → [the surface with 3 acac on its La atom and 3 H on its O atoms]", "eV": {"r²SCAN+rVV10": -2.21, "HSE06-D3(BJ)": -2.32, "rev-vdW-DF2": -1.82, "RPBE": -0.16, "ωB97M-V": -2.44}, "agreement": "The 4 methods with dispersion agree on the sign, and span 0.62 eV, or 28% of r²SCAN+rVV10's value. RPBE, without dispersion, has the same sign as r²SCAN+rVV10."}, {"quantity": "energy for the atom to leave with its ligands", "definition": "[the surface with 3 acac on its La atom and 3 H on its O atoms] → [the surface without its La atom and with 3 H in its place] + La(acac)₃", "eV": {"r²SCAN+rVV10": 4.62, "HSE06-D3(BJ)": 5.01, "rev-vdW-DF2": 3.69, "RPBE": -0.91, "ωB97M-V": 4.9}, "agreement": "The 4 methods with dispersion agree on the sign, and span 1.32 eV, or 29% of r²SCAN+rVV10's value. RPBE, without dispersion, has the opposite sign to r²SCAN+rVV10."}, {"quantity": "energy of the whole removal from this site", "definition": "[the starting surface] + 3 Hacac → [the surface without its La atom and with 3 H in its place] + La(acac)₃", "eV": {"r²SCAN+rVV10": -1.8, "HSE06-D3(BJ)": -1.73, "rev-vdW-DF2": -1.65, "RPBE": -2.04, "ωB97M-V": -2.03}, "agreement": "The 4 methods with dispersion agree on the sign, and span 0.38 eV, or 21% of r²SCAN+rVV10's value. RPBE, without dispersion, has the same sign as r²SCAN+rVV10."}, {"quantity": "energy of the whole removal from the bulk crystal", "definition": "[one La atom's share of the bulk crystal] + 3 Hacac → La(acac)₃ + 1.5 H₂O", "eV": {"r²SCAN+rVV10": -0.27, "HSE06-D3(BJ)": -0.16, "rev-vdW-DF2": -0.26, "RPBE": -0.94, "ωB97M-V": -0.46}, "agreement": "The 4 methods with dispersion agree on the sign, and span 0.30 eV, or 111% of r²SCAN+rVV10's value. RPBE, without dispersion, has the same sign as r²SCAN+rVV10."}], "notes": ["In the search for the surface with 3 acac on its La atom and 3 H on its O atoms, the learned potential met a form 0.28 eV below the given one, in which a ligand was no longer bonded to the reacting atom, and which DFT didn't calculate. That form was passed over, so the state may be metastable.", "With 3 acac, 1 of the surface's own O has changed site. That state's energy includes this, on which the methods can differ much."], "states": {"about": "All of these are r²SCAN+rVV10's, unless a key names another method. An atom's number is its place in the cell, and a bonded neighbour is any atom within about 1.3 times the sum of the covalent radii. A slab's gap and edges are those of the whole thin slab at its k-points, surface states and underside included, so they aren't the material's own. Those points omit Γ, so they can overstate even the slab's gap, and serve only to compare states. Where a molecule has no bound empty level, its LUMO is a state of its box. The dipole is the whole cell's, and is positive where its positive end is on top. Numbers differ from state to state. Positions are those of the reacting atom, its ligands and their bonded neighbours, or of the atoms around a vacancy, with the vacuum along +z.", "each": [{"state": "the starting surface", "formula": "La₃₆O₅₄", "bonded_neighbours_Å": {"La78": "O87 2.35, O90 2.35, O86 2.35, O69 2.72, O70 2.72, O72 2.72"}, "bonds_that_tie_it_to_the_surface_Å": {"La78": [2.35, 2.35, 2.35, 2.72, 2.72, 2.72]}, "bader_charges_e": {"La78": 2.09}, "gap_eV": {"r²SCAN+rVV10": 4.45, "HSE06-D3(BJ)": 5.39}, "band_edges_from_the_vacuum_eV": {"r²SCAN+rVV10": {"highest_filled": -5.74, "lowest_empty": -1.29}, "HSE06-D3(BJ)": {"highest_filled": -6.37, "lowest_empty": -0.98}}, "dipole_e_Å": 0.01, "positions_Å": "O69 0.00 6.80 14.16; O70 1.96 10.20 14.16; O72 3.92 6.80 14.16; La78 1.96 7.94 15.67; O86 1.96 5.67 16.27; O87 0.00 9.07 16.27; O90 3.92 9.07 16.27"}, {"state": "the surface with 2 acac on its La atom and 2 H on its O atoms", "formula": "La₃₆C₁₀H₁₆O₅₈", "other_starts_relaxed_by_dft_lie_higher_by_eV": [0.08, 0.08, 0.08, 0.1, 0.16], "bonded_neighbours_Å": {"La78": "8 O at 2.35 to 2.74", "H91": "O90 0.96", "H92": "O84 0.96"}, "bonds_that_tie_it_to_the_surface_Å": {"La78": [2.35, 2.36, 2.61, 2.72, 2.74]}, "ligands'_bonds_to_metal_atoms_Å": ["acac: O93–La78 2.59, O99–La75 2.72, O99–La78 2.58", "acac: O107–La76 2.68, O107–La78 2.73, O113–La75 2.82, O113–La76 2.68"], "rise_from_its_starting_place_Å": 0.07, "bader_charges_e": {"La78": 2.17, "O93": -1.27, "O99": -1.27, "O107": -1.27, "O113": -1.28, "sum over the ligands": -1.67}, "gap_eV": {"r²SCAN+rVV10": 2.74, "HSE06-D3(BJ)": 3.75}, "dipole_e_Å": 0.65}, {"state": "the surface with 3 acac on its La atom and 3 H on its O atoms", "formula": "La₃₆C₁₅H₂₄O₆₀", "other_starts_relaxed_by_dft_lie_higher_by_eV": [0.09, 0.37, 0.38, 0.45, 0.52], "bonded_neighbours_Å": {"La78": "8 O at 2.30 to 3.03", "H91": "O85 0.96", "H92": "O83 0.96", "H93": "O89 0.96"}, "bonds_that_tie_it_to_the_surface_Å": {"La78": [2.3, 2.31, 2.33, 2.97, 3.03]}, "ligands'_bonds_to_metal_atoms_Å": ["acac: O94–La74 2.62, O94–La77 2.65, O100–La77 2.74, O100–La78 2.64", "acac: O108–La74 2.78, O108–La78 2.93, O114–La74 2.60, O114–La80 2.71", "acac: O122–La75 2.59, O122–La76 2.89, O128–La76 2.69, O128–La78 2.60"], "rise_from_its_starting_place_Å": 0.24, "bader_charges_e": {"La78": 2.15, "O94": -1.27, "O100": -1.28, "O108": -1.26, "O114": -1.28, "O122": -1.28, "O128": -1.29, "sum over the ligands": -2.54}, "gap_eV": {"r²SCAN+rVV10": 2.31, "HSE06-D3(BJ)": 3.31}, "band_edges_from_the_vacuum_eV": {"r²SCAN+rVV10": {"highest_filled": -3.94, "lowest_empty": -1.63}, "HSE06-D3(BJ)": {"highest_filled": -4.52, "lowest_empty": -1.22}}, "dipole_e_Å": 1.07, "positions_Å": "O70 2.10 10.41 14.16; O72 4.32 6.59 14.41; La74 0.01 4.37 15.83; La75 -2.01 7.96 15.85; La76 0.09 11.27 15.67; La77 3.81 4.53 15.57; La78 2.11 7.92 15.90; La80 -3.75 4.52 15.75; O83 -3.75 6.78 17.30; O85 -1.87 12.45 16.75; O86 1.69 5.81 15.09; O87 0.08 8.69 15.14; O89 5.85 5.12 16.78; O90 4.15 9.04 16.12; H91 -1.75 12.69 17.67; H92 -3.48 6.77 18.22; H93 6.01 5.31 17.71; O94 2.02 4.10 17.49; C95 2.16 4.14 18.74; C96 1.27 3.26 19.57; C97 3.07 5.01 19.39; C98 3.66 6.12 18.76; C99 4.50 7.06 19.59; O100 3.53 6.42 17.54; H101 0.85 2.47 18.95; H102 0.43 3.87 19.94; H103 1.79 2.86 20.44; H104 3.19 4.91 20.46; H105 4.15 8.08 19.42; H106 5.54 7.02 19.24; H107 4.48 6.83 20.66; O108 0.14 6.53 17.57; C109 -0.19 6.58 18.79; C110 0.61 7.47 19.72; C111 -1.27 5.89 19.37; C112 -2.06 4.89 18.78; C113 -3.25 4.39 19.57; O114 -1.83 4.35 17.66; H115 1.03 6.86 20.53; H116 -0.03 8.23 20.17; H117 1.42 7.96 19.18; H118 -1.50 6.15 20.40; H119 -3.74 5.18 20.12; H120 -2.90 3.64 20.30; H121 -3.96 3.89 18.91; O122 -1.30 9.69 17.65; C123 -1.12 10.32 18.73; C124 -2.33 10.48 19.62; C125 0.11 10.85 19.15; C126 1.35 10.56 18.56; C127 2.61 11.07 19.20; O128 1.49 9.88 17.51; H129 -3.13 10.98 19.06; H130 -2.12 11.05 20.53; H131 -2.70 9.49 19.88; H132 0.11 11.42 20.07; H133 2.49 11.36 20.24; H134 2.92 11.95 18.62; H135 3.40 10.31 19.10"}, {"state": "Hacac", "formula": "C₅H₈O₂", "bonded_neighbours_Å": {"H1": "O8 1.03"}, "bader_charges_e": {"H1": 0.65, "O8": -1.2}}, {"state": "the surface without its La atom and with 3 H in its place", "formula": "La₃₅H₃O₅₄", "other_starts_relaxed_by_dft_lie_higher_by_eV": [0.25, 0.39, 0.44], "bonded_neighbours_Å": {"H90": "O85 0.96", "H91": "O86 0.96", "H92": "O89 0.96", "O85": "H90 0.96, La77 2.44, La74 2.44", "O86": "H91 0.96, La76 2.44, La75 2.45", "O89": "H92 0.96, La78 2.44, La80 2.45", "O70": "La61 2.47, La78 2.58, La76 2.59, La63 2.83, La60 2.84", "O72": "La62 2.45, La80 2.49, La77 2.66, La63 2.74, La59 2.90", "O69": "La56 2.45, La75 2.50, La74 2.65, La60 2.75, La59 2.90"}, "gap_eV": {"r²SCAN+rVV10": 4.36, "HSE06-D3(BJ)": 5.16}, "dipole_e_Å": 0.13, "positions_Å": "O69 -0.36 6.74 14.15; O70 1.97 10.51 14.17; O72 4.28 6.75 14.15; O85 1.96 5.69 15.98; O86 -0.29 9.24 16.77; O89 4.24 9.26 16.80; H90 1.97 6.66 15.94; H91 0.30 8.89 17.44; H92 3.72 8.95 17.55"}, {"state": "La(acac)₃", "formula": "LaC₁₅H₂₁O₆", "bonded_neighbours_Å": {"La1": "O2 2.40, O36 2.40, O16 2.40, O30 2.40, O22 2.40, O8 2.40"}, "bader_charges_e": {"La1": 2.3, "O2": -1.26, "O8": -1.26, "O16": -1.26, "O22": -1.26, "O30": -1.26, "O36": -1.26}, "homo_lumo_gap_eV": {"r²SCAN+rVV10": 3.62, "HSE06-D3(BJ)": 4.46}, "positions_Å": "La1 11.56 11.11 11.61; O2 12.42 11.18 9.37; C3 12.72 10.37 8.45; C4 13.21 10.98 7.16; C5 12.63 8.97 8.56; C6 12.18 8.30 9.70; C7 12.14 6.79 9.70; O8 11.80 8.87 10.77; H9 13.47 10.23 6.41; H10 14.07 11.60 7.37; H11 12.43 11.63 6.76; H12 12.92 8.38 7.70; H13 12.76 6.42 10.51; H14 12.47 6.36 8.76; H15 11.12 6.47 9.91; O16 9.81 10.45 13.12; C17 8.57 10.67 13.28; C18 7.92 9.97 14.44; C19 7.80 11.51 12.46; C20 8.31 12.22 11.36; C21 7.38 13.09 10.56; O22 9.51 12.17 10.96; H23 8.43 10.24 15.36; H24 6.86 10.20 14.53; H25 8.04 8.89 14.31; H26 6.76 11.63 12.70; H27 7.77 14.11 10.57; H28 7.39 12.76 9.52; H29 6.36 13.09 10.94; O30 12.58 13.21 12.19; C31 13.49 13.63 12.96; C32 13.76 15.11 12.92; C33 14.25 12.83 13.82; C34 14.10 11.44 13.94; C35 14.96 10.68 14.90; O36 13.27 10.75 13.27; H37 14.01 15.40 11.90; H38 14.55 15.42 13.59; H39 12.84 15.64 13.18; H40 14.99 13.30 14.44; H41 15.54 9.93 14.35; H42 14.33 10.13 15.60; H43 15.64 11.32 15.46"}, {"state": "H₂O", "formula": "H₂O", "bonded_neighbours_Å": {"H1": "O2 0.96"}, "bader_charges_e": {"H1": 0.57, "O2": -1.14}}]}, "notes_on_the_results": {"doubts": ["In the surface with 2 acac on its La atom and 2 H on its O atoms the ligands come within 2.7 Å of their periodic images, so its energy is that of a crowded layer.", "In the surface with 3 acac on its La atom and 3 H on its O atoms the ligands come within 2.4 Å of their periodic images, so its energy is that of a crowded layer."]}, "run_times": ["r²SCAN+rVV10 relaxation in our DFT code, with the learned potential PET-MAD choosing the steps, 23 runs (90 to 135 atoms): 78 to 662 s each on 16 vCPUs (AMD EPYC, AMD EPYC 9755, Intel Xeon).", "r²SCAN+rVV10 single point in our DFT code, with a search for lower electronic states, 23 runs (90 to 135 atoms): 153 to 921 s each on 16 vCPUs (AMD EPYC, AMD EPYC 9755, Intel Xeon).", "search for low forms with the learned potential PET-MAD and D3(BJ), 9 runs (92 to 135 atoms): 1,068 to 6,625 s each on 16 vCPUs (AMD EPYC, Intel Xeon).", "search for low forms with the learned potential PET-MAD and D3(BJ) (90 atoms): 1,950 s on 32 vCPUs (AMD EPYC).", "rev-vdW-DF2 single point in our DFT code, with a search for lower electronic states, 5 runs (90 to 135 atoms): 117 to 389 s each on 16 vCPUs (AMD EPYC, AMD EPYC 9755).", "RPBE single point in our DFT code, with a search for lower electronic states, 5 runs (90 to 135 atoms): 108 to 355 s each on 16 vCPUs (AMD EPYC, AMD EPYC 9755).", "HSE06-D3(BJ) single point in our DFT code, with a search for lower electronic states, 3 runs (90 to 92 atoms): 26 to 36 s each on one H200.", "ωB97M-V single point in our DFT code, with a search for lower electronic states, 2 runs (90 to 92 atoms): 84 to 90 s each on one H200.", "HSE06-D3(BJ) single point in our DFT code, with a search for lower electronic states, 2 runs (120 to 135 atoms): 29 to 36 s each on one H100.", "ωB97M-V single point in our DFT code, with a search for lower electronic states, 3 runs (92 to 135 atoms): 91 to 98 s each on one H100.", "search for a molecule's low forms with the learned potential OrbMol-v2, 3 runs (3 to 43 atoms): 8 to 321 s each on 8 vCPUs (AMD EPYC).", "r²SCAN+rVV10 relaxation of a molecule in our DFT code, with the learned potential OrbMol-v2 choosing the steps, 3 runs (3 to 43 atoms): 14 to 114 s each on 16 vCPUs (AMD EPYC).", "r²SCAN+rVV10 single point of a molecule in our DFT code, with a search for lower electronic states, 2 runs (3 to 15 atoms): 32 to 48 s each on 8 vCPUs (AMD EPYC).", "rev-vdW-DF2 single point of a molecule in our DFT code, with a search for lower electronic states, 2 runs (3 to 15 atoms): 18 to 30 s each on 8 vCPUs (AMD EPYC).", "RPBE single point of a molecule in our DFT code, with a search for lower electronic states, 2 runs (3 to 15 atoms): 11 to 18 s each on 8 vCPUs (AMD EPYC).", "HSE06-D3(BJ) single point of a molecule in our DFT code, with a search for lower electronic states, 2 runs (15 to 43 atoms): 13 to 21 s each on one H200.", "ωB97M-V single point of a molecule in our DFT code, with a search for lower electronic states, 2 runs (15 to 43 atoms): 21 to 51 s each on one H200.", "a run of our DFT code that needed more memory (92 atoms): 259 s on 16 vCPUs (AMD EPYC).", "r²SCAN+rVV10 single point of a molecule in our DFT code, with a search for lower electronic states (43 atoms): 153 s on 16 vCPUs (AMD EPYC).", "rev-vdW-DF2 single point of a molecule in our DFT code, with a search for lower electronic states (43 atoms): 80 s on 16 vCPUs (AMD EPYC).", "RPBE single point of a molecule in our DFT code, with a search for lower electronic states (43 atoms): 79 s on 16 vCPUs (AMD EPYC).", "HSE06-D3(BJ) single point of a molecule in our DFT code, with a search for lower electronic states (3 atoms): 20 s on 8 vCPUs (AMD EPYC).", "ωB97M-V single point of a molecule in our DFT code, with a search for lower electronic states (3 atoms): 66 s on 8 vCPUs (AMD EPYC).", "r²SCAN+rVV10 single point of the bulk crystal in our DFT code, with a search for lower electronic states (5 atoms): 5 s on 16 vCPUs (AMD EPYC).", "rev-vdW-DF2 single point of the bulk crystal in our DFT code, with a search for lower electronic states (5 atoms): 4 s on 16 vCPUs (AMD EPYC).", "RPBE single point of the bulk crystal in our DFT code, with a search for lower electronic states (5 atoms): 5 s on 16 vCPUs (AMD EPYC).", "HSE06-D3(BJ) single point of the bulk crystal in our DFT code, with a search for lower electronic states (5 atoms): 13 s on one H200.", "ωB97M-V single point of the bulk crystal in our DFT code, with a search for lower electronic states (5 atoms): 15 s on one H200."]}